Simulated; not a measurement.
{"formula": "Na2Cu4S3", "space_group": "C2/m", "property": "spin–orbit splittings at the band edges", "method": {"name": "r²SCAN with spin–orbit coupling", "program": "dft", "known_error": "In our tests on 11 semiconductors with no atom heavier than tellurium, r²SCAN's split-off energies were typically 5% under the measured ones (in Carrier and Wei, arXiv:cond-mat/0403409), while its gaps are usually too narrow, and its spin splittings have had only one test against measurement (Sakano et al., arXiv:1205.3005)."}, "notes": ["The bands, and so the gap, were made self-consistent with spin–orbit coupling, with no atom moved.", "The crystal has an inversion, which with time reversal keeps every level twofold, so no band's spins are split.", "The remaining notes are on the crystal's structure and ground state.", "r²SCAN puts Cu's and Ag's filled d levels too high, so such a compound's gap is typically 0.6 to 1.1 eV too narrow, and can close."], "structure": {"cell": {"a": 15.959, "b": 3.798, "c": 10.198, "beta": 107.92}, "sites": [["Na", "4i", 0.1688, 0, 0.3423], ["Na", "4i", 0.3122, 0, 0.1573], ["Cu", "4i", 0.0896, 0, 0.0079], ["Cu", "4i", 0.0863, 0, 0.5869], ["Cu", "4i", 0.475, 0, 0.8676], ["Cu", "4i", 0.4843, 0, 0.6178], ["S", "4i", 0.0282, 0, 0.7722], ["S", "4i", 0.3355, 0, 0.8859], ["S", "4i", 0.3509, 0, 0.4554]], "relaxed_in": "r²SCAN", "starting_structure": "a measured one from the Crystallography Open Database"}, "values": {"r²SCAN_gap_without_the_coupling_eV": 0.13, "r²SCAN_gap_with_the_coupling_eV": 0.12, "valence_top_at": "Γ", "conduction_bottom_at": "Γ", "valence_spin_splitting_meV": 0, "valence_spin_splitting_coefficient_α_eV_Å": 0, "conduction_spin_splitting_meV": 0, "conduction_spin_splitting_coefficient_α_eV_Å": 0}, "ground_state": {"method": "r²SCAN", "program": "dft", "energy_above_hull_meV_per_atom": 19, "magnetic_order": "none"}, "notes_on_the_results": {"notes": ["Without the coupling, neither edge is a threefold level that lies clear of the other bands, so no split-off energy is given."]}, "run_times": {"this_property": ["r²SCAN+SOC single point with band energies (18 atoms, 60 k-points, with a search for the band edges over many further k-points): 27 s on 16 vCPUs (AMD EPYC)."]}}